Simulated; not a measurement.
{"formula": "LiV2O5", "space_group": "Pmn2_1", "property": "infrared spectrum", "method": {"name": "r²SCAN+U (U = 1 eV on V), from the harmonic vibrations at Γ and the Born charges, with those charges from Berry phases, and with the electronic permittivity in HSE06", "program": "dft", "known_error": "In our tests of r²SCAN on 200 measured infrared and Raman lines of 41 crystals, half of the frequencies were within 1.6% and nine in ten within 7%, soft ones worst, but no intensity was compared with a measurement; none of those tests was on a magnet."}, "notes": ["In our tests HSE06's electronic permittivity was 5% below the measured one in MnO, and 7 to 25% below PBEsol+U's in four oxides.", "By symmetry, the optical modes are 8A2, seen in Raman spectra alone; and 15A1 + 7B1 + 15B2, seen in both Raman and infrared spectra.", "Only a few kinds of bond are examined in naming a mode's motion, so it may also stretch others.", "The magnetic order has less symmetry than the atoms, and the modes are averaged over its domains, so any splitting that it causes is left out.", "The lines are at their harmonic, transverse frequencies. Stability away from Γ wasn't calculated. Intensities are areas, averaged over directions and for a mole of the formula as it's written. A relative one has the largest as 100, and is null where symmetry forbids the line. Brackets give the direction of the field that is absorbed. Only the main shares of the kinetic energy are given.", "The remaining notes are on the crystal's structure and ground state.", "r²SCAN+U can choose the wrong magnetic order, or give one to a crystal that really has none.", "A U can give moments to a compound with one d electron that really has none, as it does the metal SrVO₃, and VO₂, whose ions really pair."], "caution": "The crystal's structure or ground state is in some doubt; see the notes after the results.", "values": {"infrared_active_lines": 37, "strongest_line_cm-1": 594, "its_intensity_km_per_mol": 2455, "total_intensity_km_per_mol": 6403, "highest_polar_longitudinal_frequency_cm-1": 1079, "lines": [{"frequency_cm-1": 60, "symmetry": "A2", "relative_intensity": null, "raman_active": true, "kinetic_energy": "V 46%, O 40%"}, {"frequency_cm-1": 72, "symmetry": "A1 (∥ c)", "relative_intensity": 0, "raman_active": true, "kinetic_energy": "O 48%, V 46%"}, {"frequency_cm-1": 101, "symmetry": "A1 (∥ c)", "relative_intensity": 0, "raman_active": true, "kinetic_energy": "V 51%, O 47%"}, {"frequency_cm-1": 131, "symmetry": "B1 (∥ a)", "relative_intensity": 3, "raman_active": true, "kinetic_energy": "Li 67%, O 21%"}, {"frequency_cm-1": 139, "symmetry": "A2", "relative_intensity": null, "raman_active": true, "kinetic_energy": "Li 55%, O 26%, V 20%"}, {"frequency_cm-1": 144, "symmetry": "B2 (∥ b)", "relative_intensity": 0, "raman_active": true, "kinetic_energy": "V 50%, O 44%"}, {"frequency_cm-1": 163, "symmetry": "B1 (∥ a)", "relative_intensity": 8, "raman_active": true, "kinetic_energy": "O 52%, V 27%, Li 21%"}, {"frequency_cm-1": 168, "symmetry": "A2", "relative_intensity": null, "raman_active": true, "kinetic_energy": "O 53%, Li 26%, V 21%"}, {"frequency_cm-1": 170, "symmetry": "B2 (∥ b)", "relative_intensity": 0, "raman_active": true, "kinetic_energy": "O 72%, V 26%"}, {"frequency_cm-1": 171, "symmetry": "A1 (∥ c)", "relative_intensity": 8, "raman_active": true, "kinetic_energy": "Li 88%"}, {"frequency_cm-1": 195, "symmetry": "B2 (∥ b)", "relative_intensity": 4, "raman_active": true, "kinetic_energy": "Li 53%, O 36%"}, {"frequency_cm-1": 197, "symmetry": "B1 (∥ a)", "relative_intensity": 0, "raman_active": true, "kinetic_energy": "O 93%"}, {"frequency_cm-1": 221, "symmetry": "B2 (∥ b)", "relative_intensity": 3, "raman_active": true, "kinetic_energy": "Li 38%, O 32%, V 30%"}, {"frequency_cm-1": 239, "symmetry": "A2", "relative_intensity": null, "raman_active": true, "kinetic_energy": "O 75%, V 23%"}, {"frequency_cm-1": 240, "symmetry": "A1 (∥ c)", "relative_intensity": 0, "raman_active": true, "kinetic_energy": "O 82%, V 17%"}, {"frequency_cm-1": 246, "symmetry": "A1 (∥ c)", "relative_intensity": 1, "raman_active": true, "kinetic_energy": "O 85%"}, {"frequency_cm-1": 248, "symmetry": "A2", "relative_intensity": null, "raman_active": true, "kinetic_energy": "O 77%, V 22%"}, {"frequency_cm-1": 272, "symmetry": "B2 (∥ b)", "relative_intensity": 0, "raman_active": true, "kinetic_energy": "O 73%, V 25%"}, {"frequency_cm-1": 289, "symmetry": "B1 (∥ a)", "relative_intensity": 3, "raman_active": true, "kinetic_energy": "V 54%, O 46%"}, {"frequency_cm-1": 313, "symmetry": "A1 (∥ c)", "relative_intensity": 0, "raman_active": true, "kinetic_energy": "O 70%, Li 24%"}, {"frequency_cm-1": 315, "symmetry": "B2 (∥ b)", "relative_intensity": 3, "raman_active": true, "kinetic_energy": "O 47%, Li 28%, V 26%"}, {"frequency_cm-1": 331, "symmetry": "B2 (∥ b)", "relative_intensity": 1, "raman_active": true, "kinetic_energy": "O 75%"}, {"frequency_cm-1": 347, "symmetry": "B1 (∥ a)", "relative_intensity": 3, "raman_active": true, "kinetic_energy": "O 76%, V 21%"}, {"frequency_cm-1": 349, "symmetry": "A2", "relative_intensity": null, "raman_active": true, "kinetic_energy": "O 61%, V 37%"}, {"frequency_cm-1": 364, "symmetry": "A1 (∥ c)", "relative_intensity": 0, "raman_active": true, "kinetic_energy": "Li 66%, O 28%"}, {"frequency_cm-1": 373, "symmetry": "B2 (∥ b)", "relative_intensity": 4, "raman_active": true, "kinetic_energy": "Li 44%, O 32%, V 24%"}, {"frequency_cm-1": 400, "symmetry": "B2 (∥ b)", "relative_intensity": 1, "raman_active": true, "kinetic_energy": "O 77%, V 17%"}, {"frequency_cm-1": 412, "symmetry": "A1 (∥ c)", "relative_intensity": 4, "raman_active": true, "kinetic_energy": "O 69%, V 30%"}, {"frequency_cm-1": 428, "symmetry": "A1 (∥ c)", "relative_intensity": 0, "raman_active": true, "kinetic_energy": "O 77%, V 22%"}, {"frequency_cm-1": 451, "symmetry": "A1 (∥ c)", "relative_intensity": 0, "raman_active": true, "kinetic_energy": "V 65%, O 33%"}, {"frequency_cm-1": 469, "symmetry": "B2 (∥ b)", "relative_intensity": 5, "raman_active": true, "kinetic_energy": "O 74%, V 24%"}, {"frequency_cm-1": 500, "symmetry": "A1 (∥ c)", "relative_intensity": 45, "raman_active": true, "kinetic_energy": "O 80%, V 19%"}, {"frequency_cm-1": 529, "symmetry": "B2 (∥ b)", "relative_intensity": 0, "raman_active": true, "kinetic_energy": "O 96%"}, {"frequency_cm-1": 547, "symmetry": "A1 (∥ c)", "relative_intensity": 13, "raman_active": true, "kinetic_energy": "O 90%"}, {"frequency_cm-1": 585, "symmetry": "A2", "relative_intensity": null, "raman_active": true, "kinetic_energy": "O 78%, V 22%", "motion": "stretches V–O"}, {"frequency_cm-1": 594, "symmetry": "B1 (∥ a)", "relative_intensity": 100, "raman_active": true, "kinetic_energy": "O 77%, V 23%", "motion": "stretches V–O"}, {"frequency_cm-1": 637, "symmetry": "B2 (∥ b)", "relative_intensity": 0, "raman_active": true, "kinetic_energy": "O 74%, V 25%"}, {"frequency_cm-1": 706, "symmetry": "B1 (∥ a)", "relative_intensity": 0, "raman_active": true, "kinetic_energy": "O 92%", "motion": "stretches V–O"}, {"frequency_cm-1": 709, "symmetry": "A2", "relative_intensity": null, "raman_active": true, "kinetic_energy": "O 91%", "motion": "stretches V–O"}, {"frequency_cm-1": 722, "symmetry": "A1 (∥ c)", "relative_intensity": 5, "raman_active": true, "kinetic_energy": "O 88%", "motion": "stretches V–O"}, {"frequency_cm-1": 741, "symmetry": "B2 (∥ b)", "relative_intensity": 2, "raman_active": true, "kinetic_energy": "O 78%, V 22%", "motion": "stretches V–O"}, {"frequency_cm-1": 953, "symmetry": "A1 (∥ c)", "relative_intensity": 0, "raman_active": true, "kinetic_energy": "O 75%, V 25%", "motion": "stretches V–O"}, {"frequency_cm-1": 958, "symmetry": "B2 (∥ b)", "relative_intensity": 23, "raman_active": true, "kinetic_energy": "O 75%, V 25%", "motion": "stretches V–O"}, {"frequency_cm-1": 1021, "symmetry": "B2 (∥ b)", "relative_intensity": 17, "raman_active": true, "kinetic_energy": "O 75%, V 25%", "motion": "stretches V–O"}, {"frequency_cm-1": 1027, "symmetry": "A1 (∥ c)", "relative_intensity": 0, "raman_active": true, "kinetic_energy": "O 74%, V 25%", "motion": "stretches V–O"}]}, "structure": {"cell": {"a": 3.522, "b": 4.712, "c": 11.373}, "sites": [["Li", "2a", 0, 0.1918, 0], ["V", "2a", 0, 0.3599, 0.4009], ["V", "2a", 0, 0.416, 0.7009], ["O", "2a", 0, 0.0205, 0.4277], ["O", "2a", 0, 0.0791, 0.6944], ["O", "2a", 0, 0.4593, 0.2311], ["O", "2a", 0, 0.4949, 0.8761], ["O", "2a", 0, 0.5257, 0.5536]], "relaxed_in": "r²SCAN+U (U = 1 eV on V)", "starting_structure": "a calculated one from the Materials Project"}, "ground_state": {"method": "r²SCAN+U", "program": "dft", "energy_above_hull_meV_per_atom": 52, "magnetic_order": "antiferromagnetic"}, "notes_on_the_results": {"notes": ["The Born charges, as means over directions and each element's atoms, are 1.22 for Li, 3.73 for V and −1.74 for O. A line's dipole needn't follow from the mean Born charges, since their principal values run from 2.33 to 5.22 for V and from −4.12 to −0.46 for O.", "The remaining notes are on the crystal's structure and ground state.", "The crystal lies 52 meV per atom above another structure of this formula, one from the Materials Project in space group Pnma."]}, "run_times": {"this_property": ["r²SCAN+U finite-difference Γ-point phonons with their ground state (32 atoms, 72 k-points, spin-polarised): 54 s on one H100 GPU.", "r²SCAN+U single point with Berry-phase polarisation (32 atoms, 196 k-points, spin-polarised): 3.5 min on 4 vCPUs (Intel Xeon 6975P-C).", "r²SCAN+U single point with Berry-phase polarisation, 41 runs (32 atoms, 196 k-points, spin-polarised): 72 s to 4.5 min each on 16 vCPUs, summing to 81 min.", "r²SCAN+U single point with Berry-phase polarisation, 7 runs (32 atoms, 196 k-points, spin-polarised): 7 s each on one H100 GPU, summing to 48 s.", "HSE06 single point (32 atoms, 20 k-points, spin-polarised): 15 min on 16 vCPUs (AMD EPYC).", "HSE06 DFPT permittivity and Born charges with their ground state (32 atoms, 20 k-points, further k-points of its own for the field's response, spin-polarised): 13 min on 32 vCPUs (AMD EPYC).", "Together these used 33 vCPU-hours and 1.7 min of an H100."]}}